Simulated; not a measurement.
{"material": "amorphous C₅₆B₄₄ at 2.501 g/cm³", "nominal_atomic_percent": {"B": 44.0, "C": 56.0}, "how_its_cells_were_made": "Learned potentials (NEPs) cooled 6 melts of about 100 atoms (starting temperature 3600 to 3900 K) at 7.8 to 34 K/ps, at the stated density. Of several coolings of each, the amorphous one of lowest energy was annealed by the learned potential PET-MAD. The amorphous ones were 6 from NEP89. VASP, in r²SCAN+rVV10 without spin, then relaxed each glass's atoms at 0 K. Springs hindered gas molecules from forming while it was hot. The density is an input. So fast a quench leaves far more dangling bonds than a real film has, and the composition may really crystallise or unmix.", "cell": "Number 6 of 6. One cell's values scatter about the glass's.", "atoms_in_the_cell": {"B": 44, "C": 56}, "structure": {"method": "A learned potential's quench, last relaxed in r²SCAN+rVV10 by our DFT code.", "cubic_cell_side_angstrom": 9.135, "positions_angstrom": {"B": [[7.16, 3.18, 5.14], [2.81, 6.92, 1.92], [7.06, 7.02, 2.58], [5.53, 1.54, 6.35], [7.11, 8.25, 4.91], [0.78, 8.41, 7.97], [3.72, 4.33, 9.12], [9.05, 5.11, 7.14], [8.66, 6.81, 0.55], [3.67, 5.48, 3.71], [1.04, 2.74, 8.07], [1.65, 4.8, 6.95], [7.64, 3.4, 8.89], [3.79, 0.65, 2.42], [7.89, 2.74, 2.42], [2.38, 2.48, 5.99], [1.93, 8.69, 3.89], [1.66, 1.99, 3.27], [3.84, 7.96, 5.84], [6.47, 4.48, 2.83], [4.17, 1.49, 5.16], [2.99, 2.27, 0.31], [5.15, 2.33, 1.97], [8.83, 0.86, 4.27], [5.98, 1.42, 0.75], [5.05, 2.76, 7.74], [0.83, 4.93, 3.48], [0.69, 0.86, 0.52], [0.78, 3.44, 1.23], [4.13, 0.17, 0.28], [0.3, 4.81, 5.42], [6.11, 5.85, 4.73], [0.13, 8.5, 2.41], [7.77, 1.56, 8.39], [8.03, 5.31, 1.11], [7.92, 6.31, 6.57], [1.39, 5.92, 8.29], [5.06, 5.86, 6.22], [6.23, 7.96, 0.01], [9.11, 7.39, 4.74], [8.27, 1.68, 6.44], [2.79, 0.36, 6.63], [5.94, 1.17, 7.93], [3.87, 6.77, 8.47]], "C": [[0.4, 8.53, 3.89], [6.31, 0.75, 3.23], [5.03, 7.78, 3.39], [2.32, 8.87, 7.91], [8.39, 3.75, 1.12], [5.54, 0.17, 8.98], [7.97, 3.99, 7.47], [6.28, 7.23, 4.04], [0.3, 0.77, 5.97], [8.46, 0.3, 8.99], [2.25, 3.33, 7.27], [6.63, 5.59, 6.2], [4.58, 3.86, 5.39], [5.57, 5.75, 0.97], [1.43, 2.26, 0.36], [6.86, 4.07, 6.39], [8.68, 2.63, 7.61], [0.14, 2.3, 3.51], [2.37, 5.59, 1.33], [1.65, 4.59, 2.05], [6.7, 5.69, 1.92], [2.76, 5.54, 9.04], [3.58, 2.87, 4.92], [8.99, 3.77, 4.12], [4.28, 0.3, 5.9], [9.09, 8.65, 6.65], [5.3, 6.73, 0.06], [6.39, 2.45, 8.78], [4.78, 4.54, 1.11], [5.23, 3.79, 2.17], [1.66, 1.15, 5.96], [3.72, 6.98, 3.24], [2.27, 0.6, 2.75], [3.05, 8.3, 9.03], [3.53, 3.09, 8.21], [1.34, 9.09, 1.61], [8.14, 7.74, 6.03], [2.58, 4.4, 3.3], [4.74, 5.07, 4.7], [6.98, 1.62, 5.58], [0.77, 6.04, 4.58], [2.05, 6.54, 5.18], [2.64, 3.12, 3.81], [1.97, 7.86, 0.91], [0.91, 7.21, 9.03], [2.52, 6.03, 6.36], [3.85, 6.63, 6.82], [8.04, 7.9, 1.81], [6.67, 1.64, 2.21], [5.05, 9.1, 3.05], [5.45, 3.46, 6.46], [7.17, 0.6, 4.46], [7.45, 3.75, 3.76], [7.73, 8.19, 0.35], [2.87, 7.62, 4.56], [4.06, 1.56, 1.19]]}}, "density": {"method": "It's an input.", "g_per_cm3": 2.5}, "pressure": {"method": "The static pressure at that density, in r²SCAN+rVV10 by our DFT code.", "known_error": "It was within 1.5 GPa of VASP's in 19 films. It depends on the quench, and isn't a prediction of a deposited film's stress.", "gpa": 2.8}, "thermal_conductivity": {"method": "Calculated by the harmonic theory of Allen and Feldman, in r²SCAN+rVV10 without spin, by our plane-wave PAW DFT code. That relaxed the cell's atoms again at its volume, to 0.003 eV/Å, and found its force constants by perturbation theory, at 500 eV and the k-point (¼, ¼, ¼). They were interpolated to 4×4×4 wavevectors. The long-ranged forces of the Born charges are left out in this cell, where the filled and empty levels at that k-point, which may be a defect's, lie within 0.5 eV, and the levels there are smeared by 0.05 eV. A mode's diffusivity sums its couplings to the others by the heat flux, and we gave that sum's delta function a Gaussian's standard deviation of 2.4 meV, which is four spacings of the lower half of the modes. The modes have Bose–Einstein statistics, and the structure is frozen at every temperature. Anharmonicity, the long free paths of sound waves, any electrons' heat and a film's interfaces are left out.", "known_error": "It failed its check, and can read far too low. For 17 films of silicon nitride, silicon and carbon at room temperature, it gave a median 0.7 of the measured value, and 0.4 to 1.0 for eight in ten. It told them apart no better than one constant does. Hydrogenated silicon came out at a third of the measured value, and a bulk diamond-like carbon at under a tenth. Three carbon films read 0.8 to 1.5 at room temperature, and 0.4 to 0.9 at 100 K.", "cautions": ["Some of these results are doubtful; see the notes after them."], "at_300_k_w_per_m_k": 1.87, "along_x_y_and_z_at_300_k_w_per_m_k": [2.09, 1.99, 1.52], "by_temperature_w_per_m_k": {"100 K": 0.46, "150 K": 0.86, "200 K": 1.25, "250 K": 1.59, "300 K": 1.87, "400 K": 2.26, "500 K": 2.5, "600 K": 2.66}, "notes_on_the_results": {"cautions": ["In this cell, halving or doubling the Gaussian changes the value at 100 K by 26%."]}}, "run_times": ["r²SCAN+rVV10 relaxation, perturbation theory and Allen–Feldman sums in our DFT code (100 atoms): 282 s on 16 vCPUs (AMD EPYC)."]}